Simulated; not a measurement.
{"formula": "Ca2AgO2(AsO4)", "space_group": "Cmc2_1", "property": "elastic stiffness", "method": {"name": "r²SCAN, from the stresses under strains of about 1% with the atoms relaxed, at 0 K", "program": "dft", "known_error": "In our tests of r²SCAN on semiconductors and insulators without moments, the bulk modulus was typically 6% from the measured one (167 crystals), and the shear modulus 4%, mostly too high (57)."}, "notes": ["The constants are the independent ones, in Voigt's notation, with x along a and y in the plane of a and b.", "The first three moduli are a polycrystal's, as Hill's means of Reuss's and Voigt's bounds, and they give the sound speeds and the Debye temperature. The hydrostatic bulk modulus is a single crystal's, in the limit of zero pressure. The minimum conductivity is Cahill's estimate of what vibrations alone would carry in the same solid fully disordered, at high temperature, and isn't the crystal's.", "An elastically stable crystal can still have unstable vibrations.", "The remaining notes are on the crystal's structure and ground state.", "In our tests on oxides and fluorides of Cu or Ag that is beyond divalent, the gap in r²SCAN was typically 45 to 65% narrower than HSE06's, which may itself be too wide."], "caution": "Some of these results are doubtful; see the notes after them.", "structure": {"cell": {"a": 9.081, "b": 11.52, "c": 5.549}, "sites": [["Ag", "4a", 0, 0.0179, 0], ["Ca", "8b", 0.1904, 0.3827, 0.0171], ["As", "4a", 0, 0.313, 0.5629], ["O", "4a", 0, 0.3092, 0.2592], ["O", "4a", 0, 0.4488, 0.6882], ["O", "8b", 0.1524, 0.2509, 0.6803], ["O", "8b", 0.1556, 0.0133, 0.2539]], "relaxed_in": "r²SCAN", "starting_structure": "a calculated one from the Open Quantum Materials Database"}, "values": {"bulk_modulus_GPa": 51.8, "shear_modulus_GPa": 21.2, "young_modulus_GPa": 56.0, "poisson_ratio": 0.32, "elastically_stable": true, "elastic_constants_GPa": {"C11": 145, "C12": 19.9, "C13": 68.3, "C22": 42.1, "C23": 33.2, "C33": 155, "C44": 22.2, "C55": 47.5, "C66": 4.1}, "density_g_per_cm3": 4.11, "hydrostatic_bulk_modulus_GPa": 38.7, "bulk_modulus_bounds_GPa": [38.7, 65.0], "shear_modulus_bounds_GPa": [12.9, 29.5], "universal_anisotropy_index": 7.1, "bulk_over_shear_modulus": 2.45, "young_moduli_along_x_y_z_GPa": [114, 34.7, 108], "linear_compressibilities_along_x_y_z_per_TPa": [3.88, 21.9, 0.06], "longitudinal_sound_speed_km_per_s": 4.42, "transverse_sound_speed_km_per_s": 2.27, "mean_sound_speed_km_per_s": 2.54, "debye_temperature_K": 311, "minimum_lattice_thermal_conductivity_W_per_m_K": 0.84}, "ground_state": {"method": "r²SCAN", "program": "dft", "energy_above_hull_meV_per_atom": 68, "magnetic_order": "none"}, "notes_on_the_results": {"notes": ["The crystal is so anisotropic that its polycrystal's moduli are only a rough guide."]}, "run_times": {"this_property": ["r²SCAN relaxation in a fixed cell for the elastic constants, 7 runs (20 atoms, 72 k-points): from 14 s (2 steps) to 34 s (5 steps) on 16 vCPUs (AMD EPYC), summing to 3.1 min."]}}